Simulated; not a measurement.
{"formula": "ZnO", "space_group": "P6_3mc", "property": "point defect", "of": {"defect": "Pt on Zn's site"}, "method": {"name": "HSE06 supercell at one k-point, with the atoms relaxed from where r²SCAN left them after a search in PBEsol, and corrected for its size", "program": "VASP 6.6.1, with our DFT code for the band gap and the permittivities, and pydefect 0.10.1 for the correction", "known_error": "Twelve levels of V to Ni in five semiconductors, none an oxide or halide, lay 0.2 eV too near the valence band on average and up to 0.75; those tests had no relaxation in the hybrid and no 4d or 5d guest. This method failed a later check on impurities of many sorts, though it would have passed without the cases in Ge. It missed 11 of 52 measured levels, and we allowed at most a fifth. With each missed one put at a band edge, it was off by 17% of the gap on average, and a guess of mid-gap by 24%. That leaves out 54 more, which it hadn't settled or hadn't been run for. Of the 33 in hosts other than Ge it missed 2, and was off by 9%, against that guess's 24%."}, "notes": ["Charges from +4 to −2 were calculated, in a supercell of 72 atoms whose images lie 9.7 Å apart. There, at one mean-value k-point, away from Γ, VASP relaxed 30 defect structures with PBEsol, and then, with r²SCAN, the best at each charge that the defect held. A relaxation stops, often at its first step in the second functional, once it is predicted to gain under 4 meV more in the first or 8 meV in the second, and that gain is counted. One that runs out of steps may have up to 50 meV left. The size correction (after Kumagai and Oba) uses a static permittivity of 8.8 to 9.7 by axis.", "Each charge's spin was chosen at a k-point that splits degenerate levels, and in PBEsol unless another came close there, so a higher one may be the true one. Only the nearest neighbours are listed, so longer bonds may be left out.", "Spin–orbit coupling is left out, though it is strong in the 5d shell of Pt, so any level or spin that involves that shell is less sure.", "The remaining notes are on the crystal's structure and ground state.", "The gap of an oxide of Zn, Cd, In or tetravalent Sn in r²SCAN is often half the real one."], "caution": "Some of these results are doubtful; see the notes after them.", "values": {"stable_charges": null, "transition_levels": null}, "structure": {"cell": {"a": 3.235, "c": 5.212}, "sites": [["Zn", "2b", "1/3", "2/3", 0], ["O", "2b", "1/3", "2/3", 0.3795]], "relaxed_in": "r²SCAN", "starting_structure": "a measured one from the Crystallography Open Database"}, "ground_state": {"method": "r²SCAN", "program": "our DFT code", "energy_above_hull_meV_per_atom": 0, "magnetic_order": "none"}, "notes_on_the_results": {"notes": ["The defect's levels aren't settled, since at a charge of +4 a run didn't finish or didn't settle. The study goes on without counting those runs of the defect, so none of the numbers below is settled.", "VASP then relaxed the perfect cell and seven of the defect's structures in HSE06, on the same lattice. The perfect cell's atoms hardly moved. The valence-band top is the perfect cell's highest level, moved by r²SCAN's step from its k-point to the true top, and the gap of 2.5 eV is HSE06's by our DFT code.", "As the Fermi level rises through the gap, the defect's charge goes from +2 to +1, then 0, then −1. (+2/+1) lies 0.59 eV above the valence-band top and 1.94 eV below the conduction-band bottom. (+1/0) lies 1.77 eV above the valence-band top and 0.75 eV below the conduction-band bottom. (0/−1) lies 2.35 eV above the valence-band top and 0.18 eV below the conduction-band bottom.", "Counting from the valence-band top, the study from r²SCAN's energies, in the same gap, has (+2/+1) at 0.77 eV; (+1/0) at 1.68 eV; (0/−1) at 2.32 eV.", "At a charge of +2, with two unpaired electrons and 54% of the atoms' spin on one Pt, it has 5 O at 1.99 to 2.04 Å, where Zn had 4 O at 1.97 Å, and lies 0.3 Å off the site, and one O atom has moved 0.9 Å towards the defect's site. At a charge of +1, with one unpaired electron and 62% of the atoms' spin on one Pt, it has 5 O at 2.02 to 2.21 Å, where Zn had 4 O at 1.97 Å, and lies 0.4 Å off the site, and one O atom has moved 0.9 Å towards the defect's site. At a charge of 0, with two unpaired electrons and 68% of the atoms' spin on one Pt, it has 4 O at 2.04 to 2.21 Å, where Zn had 4 O at 1.97 Å, and lies 0.5 Å off the site. At a charge of −1, with one unpaired electron and 68% of the atoms' spin on one Pt, it has 3 O at 2.02 to 2.32 Å, where Zn had 4 O at 1.97 Å (of which 1 O is now 2.88 Å away), and lies 0.8 Å off the site.", "The defect's own relaxation in HSE06 gained 0.42 eV at +4, 0.18 eV at +3, 0.06 eV at +2, 0.04 eV at +1, 0.05 eV at 0, 0.03 eV at −1 and 0.03 eV at −2.", "At a charge of 0 the defect can capture a hole from the valence-band top, which frees 1.77 eV. Its luminescence isn't settled, since its levels aren't, so these numbers are only for information. The atoms then move, by 14.7 amu^½ Å in mass-weighted distance, and give 1.18 eV to phonons, so the emission peaks at 0.59 eV. Of that relaxation, 0.26 eV is the correction for the cell's size, mostly for the ions' polarisation beyond it. The motion and its forces are only those within the cell. By the forces that set off that motion, the phonons' mean energy is 39 meV, and so the Huang–Rhys factor is 30. That makes the band 0.51 eV wide at half its height in the cold, and 0.63 eV at 300 K. The two states' parabolas cross 0.08 eV up, which is the classical barrier to capture without light. Any error in HSE06's gap passes into these energies.", "At a charge of +4 at least one starting structure didn't settle, or rearranged the whole cell, and is left out. Where Pt has a partly filled d or f shell, its levels are less sure, since its starting structures and spins come from semilocal functionals, and a hybrid too can misplace such a shell.", "No functional gave this defect settled charges or levels, so there are none to compare.", "Across a series of dopants on Zn's site in this crystal, r²SCAN and HSE06 mostly agree on the trend of the levels that both give as values. Among 14 dopants, 63 pairs of those levels have the same charges and lie at least 5% of the gap apart in some functional, and both put 62 of these pairs in the same order. That leaves out any level that one of them doesn't settle, on which they may agree less. On whether a dopant can turn positive, negative, both or neither anywhere in the gap, they agree for 13 of the 13 whose stable charges both give. DD-RSH-CAM has too few of those levels to be compared."]}, "run_times": {"this_property": ["Our DFT code, r²SCAN single point (4 atoms, 245 k-points): 4 s on 4 vCPUs (Intel Xeon Platinum 8488C).", "Our DFT code, HSE06 single point with band energies (4 atoms, 405 k-points, bands at 1 k-point): 16 s on 16 vCPUs (AMD EPYC).", "Our DFT code, r²SCAN single point with band energies (4 atoms, 486 k-points, bands at 4 k-points): 6 s on 4 vCPUs (Intel Xeon Platinum 8488C).", "Our DFT code, r²SCAN DFPT Γ-point phonons, permittivity and Born charges with their ground state (4 atoms, 600 k-points, further k-points of its own for the field's response): 44 s on 4 vCPUs (Intel Xeon).", "pydefect, finite-size charge corrections, 39 runs: 2 to 4 s each on 4 vCPUs (AMD EPYC), summing to 1.9 min.", "Its runs, timed or not, include those on the perfect crystal, and the semilocal search for the defect's structures."]}}